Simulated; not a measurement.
{"formula": "MgRuPtGa", "space_group": "Pmmm", "property": "optical response and colour of a metal", "method": {"name": "r²SCAN", "program": "dft", "known_error": "In our tests on 21 metals, its reflectance near 633 nm missed the measured one by 4 percentage points in the median, but by 19 to 28 in copper, TiN and AuAl₂, and in an earlier test by 38 in VN."}, "notes": ["The spectrum is that of independent particles, without local fields or spin–orbit coupling. The free electrons' damping isn't calculated, but taken as 0.1 eV. The transitions between bands are smeared by 0.1 eV, and their lifetimes, which would smooth peaks and dips, are left out.", "A reflectance is a flat surface's at normal incidence, and the colour is that of its mirror reflection in daylight. They and ε are means over polarisations. The film is free-standing and has that mean ε, and the sunlight is AM1.5G. The sphere is far smaller than the wavelength, and a value for a range is a mean over photon energy. The dip is the lowest clear local minimum from 390 to 750 nm, and its place is only rough.", "The lowest plasmon is taken as the first energy at which ε₁ rises through zero with an ε₂ under 2, or under 5 if that zero is sharp. The strongest peak of energy loss can lie far higher. Over 8 eV ε₁ often grazes zero, so the plasmon can be many eV wide, and another zero could have counted. Its energy hasn't been tested against measurement."], "structure": {"cell": {"a": 3.251, "b": 4.13, "c": 4.287}, "sites": [["Mg", "1a", 0, 0, 0], ["Ru", "1d", 0.5, 0, 0.5], ["Pt", "1f", 0.5, 0.5, 0], ["Ga", "1g", 0, 0.5, 0.5]], "relaxed_in": "r²SCAN", "starting_structure": "a calculated one from the Alexandria database"}, "values": {"unscreened_plasma_energy_of_free_electrons_eV": 5.27, "least_unscreened_plasma_energy_over_polarisations_eV": 3.92, "polarisation_of_plasmon_and_onset": "along b", "lowest_plasmon_eV": 18.38, "interband_onset_eV": null, "reflectance_percent": {"450 nm": 52, "550 nm": 53, "633 nm": 49, "650 nm": 49}, "permittivity_at_633_nm": {"ε1": 4.1, "ε2": 20}, "dip_in_reflectance": {"wavelength_nm": 660, "reflectance_percent": 49}, "interband_ε2": {"0.5 eV": 22, "0.75 eV": 25, "1 eV": 25, "1.25 eV": 19, "1.5 eV": 18, "2 eV": 20, "3 eV": 13, "5 eV": 6.7}, "colour_CIELAB": {"L*": 77, "a*": -3, "b*": 0, "C*": 3}, "sunlight_absorbed_by_an_opaque_piece_percent": 43, "daylight_through_a_10_nm_film_percent": 21, "width_of_hyperbolic_range_eV": 0.0, "absorption_of_a_small_sphere_in_water_um2_per_um3": {"400 to 700 nm": 15, "700 to 1350 nm": 6.7}, "mean_interband_ε2_from_800_to_2500_nm": 22}, "ground_state": {"method": "r²SCAN", "program": "dft", "energy_above_hull_meV_per_atom": 75, "magnetic_order": "none"}, "notes_on_the_results": {"notes": ["The free electrons' plasma energy is 5.27 eV (3.9 along a, 6.0 along b and 5.7 along c). The plasmon is given for light polarised along b, where the crystal conducts best. That polarisation's ε₁ first rises through zero at 1.79 eV, but with an ε₂ of 12 that is too damped to count as a plasmon. The lowest zero that is sharp, or has little loss, is the plasmon at 18.38 eV.", "Up to 8 eV, the mean ε₂ of the transitions between bands has local peaks of 26 at 0.8 eV, 21 at 2.2 eV and 8.0 at 5.9 eV. For light polarised along b, the ε₂ of the transitions between bands is already over 1 at 0.3 eV, the lowest energy that is looked at, so no onset is given. A clear window, in which it stays under 1 just above the plasmon, is looked for only where the plasmon lies under 5 eV.", "At 633 nm, by axis, ε is 7.3 + 33i along a, 2.8 + 13i along b and 2.3 + 15i along c. Depending on the polarisation, it reflects 59% along a, 43% along b and 47% along c, a contrast of 16 points.", "The absorption of a small sphere of it in water has no strong, clear peak between 0.5 and 5 eV, but rises to 52 μm² per μm³ by 5 eV. The sphere's plasmon needs ε₁ near −3.5 and a small ε₂.", "From 2.21 eV to 4.84 eV, ε₁ is negative for one polarisation and positive for another, and that is the widest of several such stretches. But to count as hyperbolic it has to be larger in size than ε₂ in both, and no such range is 0.05 eV wide. Within that stretch it comes nearest at 2.56 eV, where ε is −6.6 + 24i along a, 2.4 + 13i along b and −0.92 + 14i along c."]}, "run_times": {"this_property": ["r²SCAN single point with independent-particle optics (4 atoms, 1,024 k-points, 59 bands, k·p interpolation between the k-points): 82 s on 4 vCPUs (Intel Xeon)."]}}